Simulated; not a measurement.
{"formula": "MnF2", "space_group": "P4_2/mnm", "property": "altermagnetism and spin splitting", "method": {"name": "r²SCAN+U (U = 1.7 eV on Mn)", "program": "dft", "known_error": "Its classing of a given order agreed with a second analysis for all 137 antiferromagnets in our tests, and r²SCAN overstated the largest splitting by 40% in the one metal that we set against photoemission (Yang et al., arXiv:2405.12575)."}, "notes": ["A mean splitting is over a k-mesh with points where symmetry allows no splitting, which in our tests made it typically 5% too low, and can hide most of a small one.", "The search can miss an order that alternates from cell to cell, which would be no altermagnet. In our tests on 166 altermagnets that such a search had put below all other sorts of order, a missed one cut that lead by over 25% in a quarter of them, and lay below the altermagnet in two.", "The remaining notes are on the crystal's structure and ground state.", "In our tests on five chlorides and bromides, the gap in r²SCAN with a U was up to 1.5 eV too narrow. We have tested no fluoride, whose gap may be several eV too narrow.", "r²SCAN+U can choose the wrong magnetic order, or give one to a crystal that really has none."], "values": {"is_altermagnet": true, "largest_spin_moment_within_a_sphere_μB": 4.26, "wave_type": "d", "mean_splitting_in_the_top_1_eV_of_filled_states_eV": 0.058, "mean_splitting_in_the_bottom_1_eV_of_empty_states_eV": 0.016, "largest_splitting_in_those_filled_states_eV": 0.236, "is_clearly_below_other_sorts_of_order": true, "best_other_order_less_best_altermagnet_meV_per_magnetic_atom": 5.2}, "measured": ["Measured: ordered moment 5 μB (rutile, for Mn)."], "structure": {"cell": {"a": 4.887, "c": 3.319}, "sites": [["Mn", "2a", 0, 0, 0], ["F", "4f", 0.3051, 0.3051, 0]], "relaxed_in": "r²SCAN+U (U = 1.7 eV on Mn)", "starting_structure": "a measured one from the Crystallography Open Database"}, "ground_state": {"method": "r²SCAN+U", "program": "dft", "energy_above_hull_meV_per_atom": 0, "magnetic_order": "antiferromagnetic"}, "notes_on_the_results": {"notes": ["In the calculated order, spins are parallel out to 3.32 Å, and opposed in all of the Mn–Mn pairs at 3.83 Å and in none at 4.89 Å. The real crystal's pattern can be another.", "It is an altermagnet, of d-wave type. No translation or inversion takes one spin's atoms to the other's, but a fourfold screw rotation does. So the two spins' bands are split, with a sign that changes across two surfaces through Γ. Of the orders that were searched, the best that isn't an altermagnet lies 5.2 meV per Mn higher. That compares the best order of each sort on the structure and k-points of the search's rougher runs, and so leaves out what each gains by relaxing.", "The splittings leave out spin–orbit coupling, and are between each band and the same band of the other spin at its k-point. The largest splitting found in the top 1 eV of the filled states is 0.24 eV, between −0.44 and −0.20 eV from the valence top, at a point near k = (0.25, 0.25, 0.06). Bands are paired in order of energy, which understates a splitting where they cross. Here k is in the reciprocal axes of the conventional cell."]}}